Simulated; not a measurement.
{"formula": "RbErZnTe3", "space_group": "Cmcm", "property": "lattice thermal conductivity", "of": {"temperature_K": 300}, "method": {"name": "the phonons' Boltzmann equation with three-phonon, four-phonon and isotope scattering, and wave-like tunnelling between branches, on forces from r²SCAN+rVV10", "program": "Our DFT code, phono3py 4.13 and FourPhonon 1.3, with our own scripts for the force constants", "known_error": "In our test of r²SCAN near 300 K on 44 crystals that are bonded in three dimensions, it lay typically 13% above single crystals' measured values and 50% above polycrystals', and one in ten was off by a factor of 2."}, "notes": ["The crystal is taken as perfectly ordered, and any mixing of its elements on one kind of site, as in a solid solution, would usually lower the conductivity, and greatly if their masses differ widely.", "The conductivity is a mean over directions, for the perfect lattice as it is at 0 K, whether or not that survives to this temperature.", "The force constants were fitted to the forces in 118 randomly displaced supercells, with Born charges found by perturbation theory in our DFT code with r²SCAN.", "The strongest bonds set the cubic forces' share, which says little of a loosely held atom.", "The carriers' medians are weighted by the heat that each mode carries, and that of the free path needn't be the product of the other two. These medians follow whichever modes still carry the heat, so more scattering can raise them.", "The carriers' speed along a direction is only its part that way, and the figures that name no direction are of the mean.", "Branches are counted from the lowest at each wavevector.", "The phonons' mesh has 750 wavevectors, and a listed mode's share of the heat is that of all its equivalent wavevectors together. The modes nearest Γ also stand for the longer waves that the mesh misses, so their shares, and those of the lowest frequencies, depend on the mesh.", "Tunnelling between branches is in the conductivity, and is left out of the shares of the heat and of the medians.", "The 4f levels of Er, which scatter phonons and hold heat in a real crystal, are left out.", "An element's sites are numbered in the order in which the structure lists them.", "Wavevectors q are in the reciprocal axes of the conventional cell. After ≡ comes the shortest equivalent one.", "Our tests of these vibrations against measurement had no crystal with a partly filled 4f shell in the core.", "The values leave out spin–orbit coupling.", "The remaining notes are on the crystal's structure and ground state.", "Er is calculated as trivalent, with its 4f electrons held in the core, so their moment and levels are left out. Its PAW file is pslibrary's, regenerated with an added f projector that was set by agreement with VASP.", "The gap in r²SCAN+rVV10 is typically 20 to 30% too narrow, by our tests.", "With spin–orbit coupling a gap in r²SCAN+rVV10 is usually too narrow, so it needn't be nearer the real one than the gap without.", "The ground state's values with spin–orbit coupling are our DFT code's without it, plus the changes that VASP finds in r²SCAN, since our DFT code can't add it with our PAW files that hold 4f electrons in the core."], "caution": "The crystal's structure or ground state is in some doubt; see the notes after the results.", "structure": {"cell": {"a": 4.347, "b": 15.965, "c": 11.511}, "sites": [["Rb", "4c", 0, 0.2521, 0.25], ["Er", "4a", 0, 0, 0], ["Zn", "4c", 0, 0.5389, 0.25], ["Te", "4c", 0, 0.9358, 0.25], ["Te", "8f", 0, 0.3725, 0.5575]], "relaxed_in": "r²SCAN+rVV10", "starting_structure": "a calculated one from the Open Quantum Materials Database"}, "values": {"conductivity_W_per_m_K": 1.2, "conductivity_by_axis_W_per_m_K": {"a": 2.0, "b": 0.43, "c": 1.1}, "isotopically_pure_conductivity_W_per_m_K": 1.2, "conductivity_in_100_nm_grains_W_per_m_K": 0.97, "conductivity_by_axis_within_one_100_nm_grain_W_per_m_K": {"a": 1.6, "b": 0.34, "c": 0.96}, "frequency_below_which_heat_is_carried_in_100_nm_grains_cm-1": {"50%": 37, "90%": 88}, "percent_of_heat_by_the_lowest_three_branches_in_100_nm_grains": 50, "lattice_thermal_diffusivity_mm2_per_s": 0.99, "isochoric_heat_capacity_MJ_per_m3_K": 1.22, "heat_carriers": {"median_free_path_nm": 17, "median_speed_km_per_s": 1.4, "median_lifetime_ps": 11, "percent_of_heat_capacity_that_carries_half_the_heat": 2.2}, "heat_carriers_along_the_best_direction": {"median_speed_km_per_s": 1.2, "median_lifetime_ps": 11, "percent_of_heat_capacity_that_carries_half_the_heat": 1.5}, "heat_carriers_along_the_worst_direction": {"median_speed_km_per_s": 0.82, "median_lifetime_ps": 17, "percent_of_heat_capacity_that_carries_half_the_heat": 0.31}, "frequency_below_which_heat_is_carried_cm-1": {"50%": 33, "90%": 81}, "percent_of_heat_by_frequency_cm-1": {"0 to 20": 26, "20 to 40": 39, "40 to 60": 16, "60 to 80": 8, "80 to 100": 4, "100 to 120": 2, "over 120": 4}, "percent_of_heat_by_branch": {"1": 18, "2": 19, "3": 20, "4": 9, "5": 9, "6": 2, "7 to 36": 23}, "modes_that_carry_the_most_heat": [{"branch": 3, "at": "q = (1/15, 0, 0)", "equivalent_wavevectors": 2, "frequency_cm-1": 16, "speed_km_per_s": 3.1, "lifetime_ps": 90, "percent_of_heat": 4.2}, {"branch": 2, "at": "q = (1/15, 0, 1/5)", "equivalent_wavevectors": 4, "frequency_cm-1": 16, "speed_km_per_s": 2.0, "lifetime_ps": 46, "percent_of_heat": 1.5}, {"branch": 3, "at": "q = (1/15, 1/5, 0)", "equivalent_wavevectors": 4, "frequency_cm-1": 19, "speed_km_per_s": 2.9, "lifetime_ps": 20, "percent_of_heat": 1.3}, {"branch": 3, "at": "q = (0, 1/5, 0)", "equivalent_wavevectors": 2, "frequency_cm-1": 9, "speed_km_per_s": 2.2, "lifetime_ps": 82, "percent_of_heat": 1.3}, {"branch": 2, "at": "q = (1/15, 1/5, 1/5)", "equivalent_wavevectors": 8, "frequency_cm-1": 17, "speed_km_per_s": 1.9, "lifetime_ps": 24, "percent_of_heat": 1.2}, {"branch": 3, "at": "q = (1/15, 1/5, 1/5)", "equivalent_wavevectors": 8, "frequency_cm-1": 25, "speed_km_per_s": 2.4, "lifetime_ps": 14, "percent_of_heat": 1.2}, {"branch": 4, "at": "q = (2/15, 1/5, 1/5)", "equivalent_wavevectors": 8, "frequency_cm-1": 37, "speed_km_per_s": 2.6, "lifetime_ps": 15, "percent_of_heat": 1.2}, {"branch": 2, "at": "q = (1/15, 0, 0)", "equivalent_wavevectors": 2, "frequency_cm-1": 9, "speed_km_per_s": 1.8, "lifetime_ps": 74, "percent_of_heat": 1.1}], "heat_capacity_weighted_anharmonic_linewidth_percent_of_frequency": 2.2, "cubic_forces_at_classical_thermal_displacements_percent_of_harmonic": 22, "four_phonon_percent_of_heat_carrying_phonons_scattering": 12, "tunnelling_percent_of_conductivity": 7}, "ground_state": {"method": "r²SCAN+rVV10", "program": "our DFT code", "energy_above_hull_meV_per_atom": 0, "magnetic_order_without_4f_moments": "none"}, "notes_on_the_results": {"notes": ["The conductivity would be 14% higher without four-phonon scattering, and 2% lower in the relaxation-time approximation.", "Our own correction for the longest sound waves, which phono3py's mesh samples poorly, gives 8% of the conductivity.", "The grains' walls are taken to scatter every phonon. The conductivity in grains includes 0.08 W/(m K) of tunnelling, which was calculated again with the walls' scattering added to the modes' widths. The values by axis within one grain include tunnelling.", "Tunnelling isn't calculated again for the mean values without four-phonon scattering and with one isotope of each element, but is held at 0.08 W/(m K).", "By the fitted force constants, the lowest optical mode at Γ is 28 cm⁻¹, with 43% of its kinetic energy on Te (33% on Te2), 33% on Er and 23% on Rb; and the lowest mode of the waves that double the cell, at the zone-boundary point q = (1, 0, 0) ≡ (0, 1, 0), is 12 cm⁻¹, moving the atoms mostly along c, with 53% of its kinetic energy on Te (32% on Te2 and 20% on Te1) and 30% on Er. Under 40 cm⁻¹ the fit can be off by tens of cm⁻¹, and can hide a weak instability. A mode can be low because its atoms are heavy, so these shares needn't show which atom is held most loosely.", "A separate calculation of its harmonic spectrum, by frozen waves, found no imaginary mode at its own wavevectors.", "The remaining notes are on the crystal's structure and ground state.", "The ground state's band edges weren't searched for again with spin–orbit coupling, so its gap with that may be too wide."]}, "run_times": {"this_property": ["Drawing of randomly displaced supercells: 2 s on 4 vCPUs (AMD EPYC).", "Our DFT code, r²SCAN+rVV10 single point, 122 runs: from 8 s (36 atoms, 8 k-points) to 45 s (60 atoms, 12 k-points) on 16 vCPUs, summing to 40 min.", "Our DFT code, r²SCAN DFPT permittivity and Born charges with their ground state (12 atoms, 48 k-points, 768-point k-mesh for the field's response in a reduced basis): 7.3 min on 16 vCPUs (AMD EPYC).", "phono3py and FourPhonon, phonon Boltzmann transport with three-phonon scattering and randomly sampled four-phonon processes, after a fit of force constants to given forces (12 atoms, 750 three-phonon q-points): 6.2 min on 16 vCPUs (Intel Xeon).", "Together these used 14 vCPU-hours."]}}